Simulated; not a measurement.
{"formula": "KTlPaCl6", "space_group": "P-31c", "property": "effective masses", "method": {"name": "r²SCAN+rVV10 without spin–orbit coupling or phonons, as the bare bands' conductivity masses, averaged over each edge's carriers at 300 K", "program": "The DFT code and BoltzTraP2 26.3.1"}, "notes": ["A carrier's mass is the harmonic mean over directions.", "The distance to the next band is the least at one k-point, among the states within 0.1 eV of the edge.", "A density-of-states mass is that of one band with both spins which would hold as many carriers.", "The moments are held in their order, which a real crystal may have lost at 300 K. Another order, even of nearly the same energy, can halve or double a heavy mass.", "Values are capped at 50 mₑ. A heavier mass is only rough, and the interpolation's noise can make it far too light.", "In reality an actinide's 5f bands are much changed by spin–orbit coupling and by correlation, which are left out, so the figures for any edge that is made of them are only a rough guide.", "The remaining notes are on the crystal's structure and ground state.", "Few compounds of Pa have been made, so a missing competing phase is likelier than usual.", "A partly filled 5f shell has several states in r²SCAN, and a calculation can end in one that is up to 0.1 eV per atom above the lowest, with another gap and another ranking of the magnetic orders.", "r²SCAN puts the filled 5f levels of protactinium too high and the empty ones too low, so the real gap may be much wider than r²SCAN's, as it was by 1.5 to 2 eV in our tests of three dioxides.", "With spin–orbit coupling a gap in r²SCAN+rVV10 is usually too narrow, so it needn't be nearer the real one than the gap without.", "r²SCAN+rVV10 can choose the wrong magnetic order, or give one to a crystal that really has none."], "caution": "Some of these results are doubtful; see the notes after them.", "structure": {"cell": {"a": 7.682, "c": 11.959}, "sites": [["K", "2c", "1/3", "2/3", 0.25], ["Tl", "2b", 0, 0, 0], ["Pa", "2d", "2/3", "1/3", 0.25], ["Cl", "12i", 0.0448, 0.3843, 0.6252]], "relaxed_in": "r²SCAN+rVV10", "starting_structure": "a calculated one from the Alexandria database"}, "values": {"electron_mass_mₑ": 28, "electron_masses_by_direction_mₑ": {"in the ab plane": 29, "along c": 27}, "electron_density_of_states_mass_mₑ": 16, "effective_density_of_conduction_states_at_300_K_per_cm3": 1.6e+21, "conduction_bottom_at": "M", "distance_to_the_next_conduction_band_of_its_spin_eV": 0.0, "distance_to_the_conduction_bottom_of_the_other_spin_eV": 0.35, "hole_mass_mₑ": "over 50", "hole_masses_by_direction_mₑ": {"in the ab plane": "over 50", "along c": "over 50"}, "hole_density_of_states_mass_mₑ": 22, "effective_density_of_valence_states_at_300_K_per_cm3": 2.6e+21, "valence_top_at": "Γ", "distance_to_the_next_valence_band_of_its_spin_eV": 0.0, "distance_to_the_valence_top_of_the_other_spin_eV": 2.33}, "ground_state": {"method": "r²SCAN+rVV10", "program": "dft", "energy_above_hull_meV_per_atom": 33, "magnetic_order": "ferromagnetic", "kind_of_order_is_decided_in_this_method": false}, "notes_on_the_results": {"notes": ["The valence band comes within 0.02 eV of its top at M too.", "Holes, whose edge lies at Γ: 5400 mₑ in the ab plane and 2500 along c, with a harmonic mean of 3900. Their band comes within 0.02 eV of that edge at M, where the gap counts as direct. Their density-of-states mass, that of one band with both spins which would hold as many carriers as all their valleys do, is 22.0 mₑ. At the edge's own wavevector, the next band of its spin lies 0.01 eV lower. Among the states within 0.1 eV of the edge, that vertical distance falls to zero. The other spin's edge lies about 2.33 eV lower.", "The gap of these bands, 1.31 eV, is well under HSE06's, 3.40, so their edges may be other states than the real ones, or have other shapes.", "The remaining notes are on the crystal's structure and ground state.", "The ground state's moments on protactinium are the spins alone, without the orbital moments that spin–orbit coupling brings. The real moments on protactinium, and their order, may be quite different, or they may vanish.", "The magnetic order is undecided, since the lowest states are too close to rank with confidence. The spins lie 7.4 Å or more apart and hardly couple, so they would be paramagnetic at all but the lowest temperatures."], "on_the_method": {"known_error": "We have no test on magnets or on bands as narrow as its electrons' and holes', whose masses depend strongly on the functional, and whose real carriers often hop as small polarons."}}, "run_times": {"this_property": ["r²SCAN+rVV10 single point with band energies, 4 runs (18 atoms, 81 k-points, spin-polarised): from 25 s (bands at 24 k-points) to 2.2 min (bands at 320 k-points) on 16 vCPUs (Intel Xeon), summing to 5.1 min.", "BoltzTraP2, band interpolation and Boltzmann transport (18 atoms, 20 bands, 55 irreducible k-points): 4 s on 4 vCPUs (AMD EPYC).", "Together these used 81 vCPU-minutes."]}}